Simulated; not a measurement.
{"formula": "Sc2Mg5Zr", "space_group": "Amm2", "property": "plasma frequency and Fermi velocity", "method": {"name": "r²SCAN", "program": "The DFT code and BoltzTraP2 26.3.1", "known_error": "In our tests on 28 metals, its plasma frequencies missed the measured ones by 13% in the median and were mostly too high, most of all in the magnets Fe and FeSn, at 1.7 and 2.6 times the measured."}, "notes": ["BoltzTraP2 interpolated the bands from 1799 irreducible k-points. The sums over the Fermi surface are at 300 K, without spin–orbit coupling. The plasma frequency is Drude's, unscreened. All electrons are taken to have one mean free path λ, which isn't calculated. Correlations that make electrons heavier are left out.", "These are the figures of the magnetic order that is given, and can change much with that order."], "caution": "The crystal's structure or ground state is in some doubt; see the notes after the results.", "structure": {"cell": {"a": 4.94, "b": 7.364, "c": 9.942}, "sites": [["Sc", "2a", 0, 0, 0], ["Sc", "2b", 0.5, 0, 0.2688], ["Mg", "2a", 0, 0, 0.5178], ["Mg", "4d", 0, 0.2427, 0.2582], ["Mg", "4e", 0.5, 0.2467, 0.0122], ["Zr", "2b", 0.5, 0, 0.7573]], "relaxed_in": "r²SCAN", "starting_structure": "a calculated one from the Open Quantum Materials Database"}, "values": {"plasma_frequency_eV": 1.99, "rms_fermi_velocity_1e5_m_per_s": 2.49, "resistivity_times_mean_free_path_1e-16_ohm_m2": 33.2, "lowest_plasma_frequency_eV": 1.83, "highest_plasma_frequency_eV": 2.18, "resistivity_times_mean_free_path_along_best_axis_1e-16_ohm_m2": 27.5, "resistivity_times_mean_free_path_along_worst_axis_1e-16_ohm_m2": 38.1}, "ground_state": {"method": "r²SCAN", "program": "dft", "energy_above_hull_meV_per_atom": 47, "magnetic_order": "antiferromagnetic", "kind_of_order_is_decided_in_this_method": false}, "notes_on_the_results": {"notes": ["The plasma frequency is 2.18 eV along c, 1.95 along b and 1.83 along a, with a root mean square of 1.99. On their own k-mesh, these sums have 0.55 states per eV and atom at the Fermi level.", "The resistivity times λ is 27.5 × 10⁻¹⁶ Ω m² along c, 36.0 along b and 38.1 along a, with a harmonic mean of 33.2.", "The remaining notes are on the crystal's structure and ground state.", "The magnetic order is undecided, since the lowest states are too close to rank with confidence. DFT often gives a metal weak moments that the real one lacks, so this one's may not be real."]}, "run_times": {"this_property": ["r²SCAN single point with band energies, 11 runs (16 atoms, 256 k-points, spin-polarised): from 44 s (bands at 48 k-points) to 2.5 min (bands at 599 k-points) on 16 vCPUs (AMD EPYC), summing to 19 min.", "BoltzTraP2, band interpolation and Boltzmann transport, 5 runs (16 atoms, 20 bands): from 2 s (48 irreducible k-points) to 18 s (1,799 irreducible k-points) on 4 vCPUs (AMD EPYC), summing to 32 s.", "Together these used 5.2 vCPU-hours."]}}